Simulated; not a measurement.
{"material": "amorphous In₅₂Ga₃₄W₁₄ oxide", "family": "amorphous oxide semiconductors", "design": {"base": "In", "second": "Ga", "second_percent": 34, "third": "W", "third_percent": 14, "fourth": null, "fourth_percent": 0}, "nominal_atomic_percent": {"Ga": 12.55, "In": 19.19, "O": 63.1, "W": 5.17}, "method": "One cell of this glass, which learned potentials quenched from the melt and DFT then relaxed. One cell's values scatter about the glass's. Springs kept the hot anions from pairing. So fast a quench leaves more disorder than a real glass has, and the composition may really crystallise or unmix. VASP then calculated the cells in r²SCAN+rVV10 at one k-point, without spin. A cell counts as relaxed if no force is over 0.15 eV/Å. A learned potential proposes how the ions follow a strain or a field, and directions in which it slides are pinned. That can leave one cell's modulus a fifth too high. The moduli are Voigt's averages, an upper bound. Neighbours are counted within 1.32 times the cation's usual distance to its three nearest anions, and their means are over the cations. The mean bond length averages each kind of bond's median. The formation energy is from the elements' crystals and molecules, whose runs had their own cutoff and k-meshes, with no correction. The electrons' responses are plain r²SCAN's. ε∞ is from our DFT code, by perturbation theory on a 3×3×3 mesh, with the cells as VASP had relaxed them. The ions' part of κ is VASP's, with Born charges from a finite field at one k-point. The spectrum is VASP's, of independent electrons on a 3×3×3 mesh, with the empty bands raised by HSE06's shift. Tauc's line is fitted where α is 30,000 to 200,000 per cm, and no gap is given where it ends well below the cells' lowest transitions. The index is at 633 nm, from our DFT code's ε∞, with that spectrum's dispersion.", "check_against_measurements": {"summary": "Against measurements on dense films and bulk glasses of oxides and oxynitrides, this method's mean error, and its root-mean-square error in a change, were: density 1% low and 5% (45 cases); Young's modulus 18% low and 21% (29 cases); index 1% high and 3% (34 cases); dielectric constant κ 3% low and 37% (76 cases); Tauc gap 13% low and 23% (31 cases, and 1 with no value). Over amorphous materials of all sorts, they were 1% high and 2% for 50 bond lengths, and 1% high and 13% for 53 coordination numbers. No formation energy or thermal conductivity was compared. Those cases had ε∞ from VASP's finite field at one k-point, so the index and κ with our DFT code's ε∞ haven't been compared with measurements.", "properties": {"density": {"bar": "met", "least_change_taken_as_resolved": "12%"}, "Young's modulus": {"bar": "missed, with an error in a change of 21% (23% among films), against a bar of 11% and 64% for predicting no change", "least_change_taken_as_resolved": "26%"}, "refractive index": {"bar": "missed, with an error in a change of 4.1% among films, against a bar of 3.5% and 19% for predicting no change", "least_change_taken_as_resolved": "7%"}, "dielectric constant κ": {"bar": "missed, with an error in a change of 37% (45% among films), against a bar of 15% and 90% for predicting no change", "least_change_taken_as_resolved": "57%"}, "mean bond length": {"bar": "missed, with an error in a change of 2.7% among films, against a bar of 2% and 22% for predicting no change", "least_change_taken_as_resolved": "4%"}, "mean coordination number": {"bar": "missed, with an error in a change of 13% (15% among films), against a bar of 10% and 69% for predicting no change", "least_change_taken_as_resolved": "17%"}}}, "atoms_in_the_cell": {"Ga": 12, "In": 20, "O": 63, "W": 5}, "density_g_per_cm3": 6.573, "youngs_modulus_gpa": 93.289, "mean_coordination": 5.324, "mean_bond_length_angstrom": 2.045, "formation_energy_ev_per_atom": -1.943, "static_dielectric_constant": 14.852, "refractive_index": 2.098, "tauc_gap_ev": 3.266, "bulk_modulus_gpa": 82.218, "shear_modulus_gpa": 35.582, "electronic_dielectric_constant": 4.206, "hse06_gap_between_levels_at_gamma_ev": 2.756, "failures": [], "structure_from_the_learned_potential": {"cubic_cell_side_angstrom": 10.902, "positions_angstrom": {"Ga": [[1.877, 1.022, 2.68], [7.566, 9.14, 9.167], [10.311, 9.886, 8.989], [2.818, 1.707, 0.233], [0.347, 5.938, 5.174], [8.791, 9.793, 6.255], [1.989, 10.726, 8.947], [5.232, 6.483, 3.174], [3.782, 2.411, 7.017], [6.319, 3.593, 8.924], [3.477, 4.694, 9.367], [3.899, 10.373, 5.583]], "In": [[1.985, 7.61, 9.472], [7.508, 1.276, 0.087], [8.393, 1.903, 7.348], [1.109, 9.034, 6.662], [6.18, 4.634, 5.688], [10.496, 0.268, 0.926], [9.789, 7.564, 0.602], [5.278, 7.151, 8.837], [5.26, 0.087, 8.781], [7.329, 5.805, 0.18], [0.661, 1.035, 5.609], [3.524, 6.766, 6.112], [8.328, 0.09, 3.674], [8.439, 7.365, 3.415], [4.804, 3.997, 1.086], [0.409, 8.688, 3.645], [9.707, 3.715, 10.686], [6.457, 8.12, 5.959], [9.313, 6.683, 8.188], [2.978, 3.872, 4.25]], "O": [[0.073, 8.111, 8.312], [10.584, 4.526, 3.902], [9.84, 1.706, 3.893], [2.101, 10.358, 5.331], [10.263, 3.45, 8.662], [5.907, 5.499, 1.787], [6.894, 1.626, 3.384], [8.044, 0.555, 5.797], [2.881, 4.809, 2.258], [6.497, 10.242, 10.377], [10.077, 7.227, 4.68], [8.945, 3.384, 1.843], [4.484, 3.377, 8.393], [6.981, 8.046, 1.077], [5.729, 2.015, 0.927], [1.154, 1.748, 1.06], [4.474, 8.644, 5.573], [6.692, 6.621, 4.341], [0.798, 10.467, 2.639], [0.586, 0.003, 7.736], [3.373, 0.724, 9.675], [3.491, 0.863, 1.765], [4.555, 3.004, 3.004], [8.74, 10.458, 8.112], [1.636, 7.408, 5.49], [10.449, 9.968, 5.384], [2.882, 6.022, 10.786], [7.293, 7.212, 9.39], [5.598, 6.346, 6.839], [3.336, 6.461, 8.252], [1.638, 4.677, 5.731], [9.669, 8.736, 2.345], [8.357, 8.071, 6.968], [6.757, 1.651, 8.869], [5.772, 10.476, 1.979], [4.559, 0.456, 4.179], [1.209, 6.826, 2.759], [4.196, 5.678, 4.452], [1.841, 2.09, 4.134], [9.49, 1.6, 10.424], [7.522, 3.786, 10.396], [7.765, 9.167, 4.573], [7.84, 3.956, 4.5], [9.145, 9.057, 10.208], [1.905, 2.391, 7.022], [8.72, 6.162, 1.726], [0.931, 7.418, 0.308], [9.468, 5.849, 10.065], [2.669, 9.154, 8.239], [5.366, 5.181, 9.876], [6.013, 9.136, 7.981], [4.597, 8.018, 2.33], [0.418, 4.666, 0.89], [0.744, 10.244, 10.269], [10.495, 5.412, 6.908], [1.739, 4.44, 8.618], [4.51, 3.334, 5.635], [4.273, 0.615, 7.014], [4.499, 8.481, 10.477], [10.315, 2.517, 6.419], [3.286, 3.41, 10.795], [7.29, 3.797, 7.323], [8.56, 0.27, 1.657]], "W": [[5.5, 8.951, 1.034], [5.257, 1.335, 2.767], [9.262, 3.394, 3.571], [0.59, 3.811, 7.392], [1.668, 5.815, 1.325]]}}, "structure_relaxed_by_dft": {"cubic_cell_side_angstrom": 10.853, "positions_angstrom": {"Ga": [[1.901, 0.984, 2.666], [7.539, 9.089, 9.15], [10.262, 9.861, 8.97], [2.809, 1.689, 0.23], [0.335, 5.908, 5.117], [8.716, 9.78, 6.256], [1.985, 10.749, 8.832], [5.165, 6.47, 3.166], [3.772, 2.393, 6.966], [6.268, 3.594, 8.886], [3.396, 4.681, 9.334], [3.853, 10.292, 5.539]], "In": [[2.03, 7.693, 9.502], [7.491, 1.295, 0.074], [8.426, 1.997, 7.345], [1.06, 8.978, 6.634], [6.186, 4.621, 5.652], [10.458, 0.232, 0.927], [9.758, 7.537, 0.63], [5.254, 7.098, 8.819], [5.243, 0.086, 8.723], [7.327, 5.749, 0.209], [0.62, 1.013, 5.52], [3.473, 6.714, 6.118], [8.321, 0.072, 3.651], [8.361, 7.357, 3.416], [4.791, 3.983, 1.071], [0.413, 8.643, 3.64], [9.712, 3.664, 10.578], [6.41, 8.066, 5.963], [9.277, 6.627, 8.15], [2.983, 3.844, 4.227]], "O": [[0.067, 8.082, 8.309], [10.614, 4.486, 3.851], [9.875, 1.641, 3.801], [2.054, 10.277, 5.265], [10.091, 3.309, 8.504], [5.89, 5.481, 1.804], [6.907, 1.635, 3.376], [8.062, 0.633, 5.798], [2.904, 4.8, 2.251], [6.429, 10.182, 10.353], [9.991, 7.194, 4.667], [8.937, 3.365, 1.818], [4.428, 3.392, 8.346], [6.916, 7.993, 1.076], [5.708, 2.003, 0.917], [1.145, 1.736, 1.065], [4.431, 8.566, 5.53], [6.639, 6.574, 4.344], [0.854, 10.36, 2.58], [0.539, 0.038, 7.666], [3.38, 0.756, 9.596], [3.511, 0.812, 1.737], [4.548, 2.993, 2.982], [8.669, 10.404, 8.114], [1.606, 7.371, 5.453], [10.365, 9.914, 5.341], [2.87, 6.021, 10.754], [7.275, 7.167, 9.377], [5.552, 6.299, 6.84], [3.274, 6.424, 8.246], [1.659, 4.658, 5.741], [9.59, 8.739, 2.371], [8.31, 8.032, 6.961], [6.714, 1.656, 8.816], [5.792, 10.416, 2.01], [4.552, 0.463, 4.179], [1.173, 6.781, 2.783], [4.127, 5.667, 4.442], [1.875, 2.062, 4.119], [9.487, 1.551, 10.344], [7.509, 3.739, 10.355], [7.671, 9.156, 4.59], [7.871, 3.929, 4.497], [9.113, 9.053, 10.231], [1.89, 2.367, 6.992], [8.697, 6.139, 1.754], [0.948, 7.422, 0.358], [9.458, 5.794, 10.024], [2.663, 9.148, 8.146], [5.341, 5.148, 9.868], [5.97, 9.08, 7.953], [4.532, 8.001, 2.303], [0.436, 4.629, 0.867], [0.805, 10.196, 10.203], [10.433, 5.385, 6.854], [1.618, 4.393, 8.653], [4.533, 3.312, 5.596], [4.218, 0.588, 6.974], [4.413, 8.433, 10.417], [10.293, 2.59, 6.222], [3.239, 3.41, 10.762], [7.275, 3.853, 7.312], [8.521, 0.281, 1.631]], "W": [[5.456, 8.933, 1.009], [5.265, 1.325, 2.759], [9.277, 3.352, 3.546], [0.581, 3.783, 7.312], [1.666, 5.791, 1.336]]}}, "run_times": ["r²SCAN response to a field in our DFT code, 4 runs (100 atoms): 30 to 33 s each on one H100."]}